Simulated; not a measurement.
{"material": "Ag₃Sb on CdTe(001)", "family": "metallic compounds on III–V and II–VI semiconductors", "design": {"semiconductor": "CdTe", "face": "(001)", "contact": "Ag3Sb"}, "name": "Ag₃Sb on CdTe(001)", "semiconductor": "CdTe", "semiconductor_face": "(001)", "contact": "Ag3Sb", "contact_structure": "relaxed from COD 1510041", "contact_space_group": "Pmmn", "spin": "none, so any magnetic order is left out", "terminating_element": null, "segregated_element": null, "method": "Periodic cells of alternating semiconductor and contact, each with two interfaces and its own orientation of the contact, which takes the strain. The learned potential PET-MAD chose each cell's endings and arrangement. Our DFT code then relaxed all but the semiconductor's middle in r²SCAN (PAW, 480 eV). A barrier joins r²SCAN's Fermi level to the bulk's HSE06 band edges through the electrostatic potential in that middle, with spin–orbit coupling in the valence edge. It and the interface energy are means of the cell's two interfaces. The interface energy is against the bulk semiconductor and the strained contact, whose strain energy is the learned potential's, at the chemical potentials given, which are in the middle of any range that is left free, and against the pure element for any added atoms. That with no reservoir has each cell at the potentials that favour it least, of those that the two crystals allow. A relaxation has settled once its forces are under 0.12 eV/Å and the next step promises under 0.03 eV, or once they are under 0.35 eV/Å and two steps have gained under 0.03 eV.", "check_against_measurements": {"summary": "This method failed its comparison with measurements on such contacts. Against 47 published barriers of cleanly laid contacts on III–V crystals, nearly all pure metals and two on an antimony-covered face, it was 0.30 eV off (root mean square), and 0.19 eV too low on average. The difference between two contacts on one crystal was 0.22 eV off, which is worse than the 0.17 eV of predicting none, though the difference between two semiconductors under one metal did beat that. These compounds, the ordered alloys and interface energies are unchecked. So these values are this method's, and aren't known to be a real contact's.", "properties": {}}, "notes": ["with one cell, the barrier is that of the arrangement found, and another search could give a different one", "every interface is clean and at 0 K; the search lets the outer 3 to 4 Å of each crystal mix, which for a reactive metal can take up most or all of the contact, as that may be only 11 Å thick", "the search is short and can miss the lowest arrangement, and the barriers have no image lowering or band bending", "the k-mesh is shifted to leave out the zone's centre, so states at a band's very edge aren't sampled; a negative barrier means that the Fermi level lies in the band, and its size is rough", "VASP supplied the band edges' small steps from the k-mesh to the true extrema, and the spin–orbit shift", "the comparison with measurements above has no II–VI crystal; in a separate one, electron barriers on ZnS, ZnTe and CdTe were nearly 0.4 eV too low"], "caution": "Some of these results are doubtful; see the notes after them.", "electron_barrier_eV": 0.65, "hole_barrier_eV": 0.59, "hse06_band_gap_eV": 1.24, "interface_energy_J_per_m2": 0.44, "interface_energy_with_no_reservoir_J_per_m2": 0.67, "values_are": "means over the cells", "cells_without_a_result": 0, "barrier_standard_error_eV": 0.14, "barrier_standard_error_is": "from the 0.14 eV by which such a contact's cells usually scatter", "chemical_potentials_against_the_elements_eV": {"Cd": -0.57, "Te": -0.57, "Ag": 0.04, "Sb": 0.04}, "cells": [{"contact_face": "(010)", "contact_strains_percent": [6.2, -2.4], "area_angstrom2": 107.6, "formula": "Ag58Cd35Sb16Te40", "electron_barrier_eV": 0.65, "hole_barrier_eV": 0.59, "interface_energy_J_per_m2": 0.44, "k_mesh": [4, 4, 1], "largest_force_eV_per_angstrom": 0.046, "relaxation_settled": true, "thickest_mixed_layer_angstrom": 0.0, "contact_atoms": 74, "contact_atoms_over_3.6_angstrom_from_the_semiconductors": 54, "structure_from_the_learned_potential": {"lattice_angstrom": [[4.639, 9.278, 0.0], [-9.278, 4.639, 0.0], [0.764, -4.105, 38.816]], "species": ["Ag", "Ag", "Ag", "Ag", "Ag", "Ag", "Ag", "Ag", "Sb", "Ag", "Ag", "Sb", "Sb", "Ag", "Sb", "Ag", "Ag", "Ag", "Ag", "Ag", "Ag", "Ag", "Ag", "Ag", "Ag", "Ag", "Te", "Te", "Te", "Te", "Te", "Cd", "Cd", "Cd", "Cd", "Cd", "Te", "Te", "Te", "Te", "Te", "Cd", "Cd", "Cd", "Cd", "Cd", "Te", "Te", "Te", "Te", "Te", "Cd", "Cd", "Cd", "Cd", "Cd", "Te", "Te", "Te", "Te", "Te", "Cd", "Cd", "Cd", "Cd", "Cd", "Te", "Te", "Te", "Te", "Te", "Cd", "Cd", "Cd", "Cd", "Cd", "Te", "Te", "Te", "Te", "Te", "Cd", "Cd", "Cd", "Cd", "Cd", "Te", "Te", "Te", "Te", "Te", "Cd", "Cd", "Cd", "Cd", "Cd", "Te", "Te", "Te", "Te", "Te", "Ag", "Ag", "Ag", "Ag", "Ag", "Ag", "Ag", "Ag", "Ag", "Ag", "Ag", "Sb", "Sb", "Sb", "Sb", "Ag", "Ag", "Ag", "Ag", "Ag", "Ag", "Ag", "Ag", "Ag", "Sb", "Sb", "Sb", "Sb", "Ag", "Ag", "Ag", "Ag", "Ag", "Ag", "Ag", "Ag", "Ag", "Ag", "Ag", "Ag", "Sb", "Sb", "Sb", "Sb", "Ag", "Ag", "Ag", "Ag"], "cartesian_positions_angstrom": [[-3.469, 4.802, -16.819], [-1.598, 9.723, -16.344], [-4.136, 8.365, -16.754], [3.074, 7.368, -16.139], [-6.123, 3.38, -16.904], [-1.416, 0.937, -17.105], [0.503, 5.686, -16.582], [-7.892, 7.511, -16.767], [0.508, 8.094, -14.884], [-3.845, 2.111, -15.435], [-2.02, 6.842, -15.309], [-3.633, 11.429, -14.961], [-5.115, 6.378, -14.979], [-8.254, 4.965, -15.406], [-0.796, 2.932, -15.017], [-6.432, 9.32, -14.915], [-3.07, 4.572, -14.004], [-3.691, 8.793, -13.951], [-1.015, 10.172, -13.62], [-1.662, 0.328, -14.256], [0.016, 5.379, -13.733], [2.513, 6.947, -13.13], [-5.872, 3.644, -13.992], [-7.632, 6.974, -13.45], [-3.32, 2.16, -12.615], [-2.287, 6.847, -12.401], [-6.938, 9.194, -11.732], [-6.972, 4.803, -11.662], [2.397, 9.175, -11.407], [-2.334, 9.354, -11.342], [-2.31, 4.395, -11.234], [-4.761, 9.329, -9.822], [0.199, 4.59, -9.831], [-4.498, 13.92, -9.889], [-4.812, 4.742, -9.867], [0.056, 9.227, -9.766], [-4.648, 2.355, -8.237], [-4.654, 7.016, -8.187], [0.027, 6.894, -8.178], [-4.637, 11.63, -8.196], [0.039, 2.289, -8.187], [2.344, 6.961, -6.542], [-2.328, 2.326, -6.587], [-2.316, 6.956, -6.561], [-2.296, 11.586, -6.567], [-6.951, 6.958, -6.534], [2.32, 9.278, -4.92], [-2.32, 4.639, -4.92], [-2.32, 9.278, -4.92], [-6.959, 4.639, -4.92], [-6.959, 9.278, -4.92], [-4.639, 9.278, -3.28], [0.0, 0.0, -3.28], [0.0, 4.639, -3.28], [0.0, 9.278, -3.28], [-4.639, 4.639, -3.28], [-4.639, 11.598, -1.64], [0.0, 2.32, -1.64], [0.0, 6.959, -1.64], [0.0, 11.598, -1.64], [-4.639, 6.959, -1.64], [-2.32, 6.959, 0.0], [-2.32, 11.598, 0.0], [-6.959, 6.959, 0.0], [2.32, 6.959, 0.0], [-2.32, 2.32, 0.0], [-2.32, 9.278, 1.64], [-6.959, 4.639, 1.64], [-6.959, 9.278, 1.64], [2.32, 9.278, 1.64], [-2.32, 4.639, 1.64], [0.0, 4.639, 3.28], [0.0, 9.278, 3.28], [-4.639, 4.639, 3.28], [-4.639, 9.278, 3.28], [0.0, 0.0, 3.28], [0.0, 6.959, 4.92], [0.0, 11.598, 4.92], [-4.639, 6.959, 4.92], [-4.639, 11.598, 4.92], [0.0, 2.32, 4.92], [-6.95, 6.963, 6.574], [2.305, 6.951, 6.565], [-2.325, 2.333, 6.547], [-2.312, 6.967, 6.57], [-2.313, 11.604, 6.546], [-6.969, 9.281, 8.206], [-6.946, 4.622, 8.194], [-2.389, 4.635, 8.204], [-2.214, 9.301, 8.199], [2.298, 9.297, 8.178], [-4.556, 9.358, 9.762], [-0.056, 4.462, 9.802], [-4.651, 13.832, 9.789], [-4.671, 4.593, 9.907], [0.068, 9.405, 9.928], [0.065, 6.883, 11.297], [-4.98, 7.055, 11.38], [-0.158, 2.17, 11.466], [-4.54, 11.605, 11.497], [-4.681, 2.385, 11.749], [-2.462, 7.108, 12.373], [2.457, 6.104, 12.758], [-7.513, 7.168, 13.384], [-2.269, 1.731, 13.273], [-2.52, 12.382, 13.278], [-3.322, 4.56, 13.519], [-5.106, 8.544, 13.827], [-0.217, 6.63, 14.076], [0.153, 0.292, 14.57], [-0.152, 11.565, 14.734], [1.857, 4.915, 15.228], [-5.835, 5.38, 14.807], [2.139, 8.304, 14.608], [-0.841, 3.867, 14.856], [-2.712, 9.757, 14.651], [-2.917, 6.939, 15.207], [-5.074, 11.158, 15.577], [-0.335, 8.882, 15.961], [-7.765, 6.895, 16.363], [-2.625, 12.586, 16.19], [-2.403, 1.436, 16.176], [-5.115, 8.338, 16.7], [-3.247, 4.312, 16.407], [-0.54, 6.083, 16.818], [-4.863, 2.144, 17.702], [-0.207, -0.023, 17.595], [-2.98, 6.868, 18.181], [1.849, 4.655, 18.14], [-0.853, 3.284, 17.734], [-5.617, 5.438, 17.675], [1.878, 7.661, 17.38], [-2.82, 9.928, 17.448], [-3.317, 4.124, 19.231], [-7.93, 6.457, 19.252], [-0.549, 8.62, 18.878], [-5.126, 11.165, 18.726], [-2.603, 1.038, 19.119], [-7.224, 3.446, 19.138], [-0.663, 5.754, 19.652], [-5.221, 8.373, 19.753], [-0.995, 2.954, 20.654], [-5.633, 5.517, 20.723], [1.637, 7.56, 20.469], [-2.826, 10.075, 20.352], [-4.888, 2.086, 20.822], [-0.311, -0.352, 20.718], [-3.0, 6.984, 21.061], [1.601, 4.517, 21.138]]}, "structure_relaxed_in_r2scan": {"lattice_angstrom": [[4.639, 9.278, 0.0], [-9.278, 4.639, 0.0], [0.773, -4.157, 38.919]], "species": ["Ag", "Ag", "Ag", "Ag", "Ag", "Ag", "Ag", "Ag", "Sb", "Ag", "Ag", "Sb", "Sb", "Ag", "Sb", "Ag", "Ag", "Ag", "Ag", "Ag", "Ag", "Ag", "Ag", "Ag", "Ag", "Ag", "Te", "Te", "Te", "Te", "Te", "Cd", "Cd", "Cd", "Cd", "Cd", "Te", "Te", "Te", "Te", "Te", "Cd", "Cd", "Cd", "Cd", "Cd", "Te", "Te", "Te", "Te", "Te", "Cd", "Cd", "Cd", "Cd", "Cd", "Te", "Te", "Te", "Te", "Te", "Cd", "Cd", "Cd", "Cd", "Cd", "Te", "Te", "Te", "Te", "Te", "Cd", "Cd", "Cd", "Cd", "Cd", "Te", "Te", "Te", "Te", "Te", "Cd", "Cd", "Cd", "Cd", "Cd", "Te", "Te", "Te", "Te", "Te", "Cd", "Cd", "Cd", "Cd", "Cd", "Te", "Te", "Te", "Te", "Te", "Ag", "Ag", "Ag", "Ag", "Ag", "Ag", "Ag", "Ag", "Ag", "Ag", "Ag", "Sb", "Sb", "Sb", "Sb", "Ag", "Ag", "Ag", "Ag", "Ag", "Ag", "Ag", "Ag", "Ag", "Sb", "Sb", "Sb", "Sb", "Ag", "Ag", "Ag", "Ag", "Ag", "Ag", "Ag", "Ag", "Ag", "Ag", "Ag", "Ag", "Sb", "Sb", "Sb", "Sb", "Ag", "Ag", "Ag", "Ag"], "cartesian_positions_angstrom": [[-3.662, 4.88, -16.836], [-1.617, 9.752, -16.387], [-4.11, 8.285, -16.784], [3.049, 7.332, -16.143], [-6.194, 3.386, -16.9], [-1.443, 1.065, -17.129], [0.586, 5.721, -16.66], [-8.159, 7.538, -16.98], [0.492, 8.079, -14.92], [-3.837, 2.154, -15.457], [-2.027, 6.839, -15.379], [-3.624, 11.508, -15.037], [-4.99, 6.451, -14.83], [-8.224, 5.056, -15.326], [-0.661, 2.837, -14.894], [-6.546, 9.159, -14.987], [-2.971, 4.526, -14.033], [-3.663, 8.881, -14.02], [-1.011, 10.221, -13.649], [-1.71, 0.302, -14.282], [-0.007, 5.405, -13.824], [2.418, 6.885, -13.161], [-5.803, 3.697, -14.002], [-7.619, 6.93, -13.259], [-3.284, 2.142, -12.639], [-2.352, 6.84, -12.474], [-6.953, 9.203, -11.684], [-6.971, 4.695, -11.616], [2.403, 9.136, -11.422], [-2.309, 9.322, -11.368], [-2.34, 4.412, -11.214], [-4.738, 9.328, -9.844], [0.159, 4.612, -9.826], [-4.519, 13.92, -9.861], [-4.82, 4.746, -9.835], [0.062, 9.224, -9.779], [-4.647, 2.342, -8.231], [-4.653, 7.026, -8.18], [0.026, 6.908, -8.17], [-4.632, 11.616, -8.191], [0.036, 2.299, -8.186], [2.345, 6.961, -6.541], [-2.328, 2.324, -6.583], [-2.32, 6.957, -6.557], [-2.296, 11.586, -6.564], [-6.955, 6.959, -6.534], [2.32, 9.278, -4.92], [-2.32, 4.639, -4.92], [-2.32, 9.278, -4.92], [-6.959, 4.639, -4.92], [-6.959, 9.278, -4.92], [-4.639, 9.278, -3.28], [0.0, 0.0, -3.28], [0.0, 4.639, -3.28], [0.0, 9.278, -3.28], [-4.639, 4.639, -3.28], [-4.639, 11.598, -1.64], [0.0, 2.32, -1.64], [0.0, 6.959, -1.64], [0.0, 11.598, -1.64], [-4.639, 6.959, -1.64], [-2.32, 6.959, 0.0], [-2.32, 11.598, 0.0], [-6.959, 6.959, 0.0], [2.32, 6.959, 0.0], [-2.32, 2.32, 0.0], [-2.32, 9.278, 1.64], [-6.959, 4.639, 1.64], [-6.959, 9.278, 1.64], [2.32, 9.278, 1.64], [-2.32, 4.639, 1.64], [0.0, 4.639, 3.28], [0.0, 9.278, 3.28], [-4.639, 4.639, 3.28], [-4.639, 9.278, 3.28], [0.0, 0.0, 3.28], [0.0, 6.959, 4.92], [0.0, 11.598, 4.92], [-4.639, 6.959, 4.92], [-4.639, 11.598, 4.92], [0.0, 2.32, 4.92], [-6.952, 6.97, 6.569], [2.304, 6.959, 6.555], [-2.325, 2.34, 6.546], [-2.316, 6.958, 6.562], [-2.316, 11.604, 6.543], [-6.979, 9.293, 8.198], [-6.936, 4.626, 8.184], [-2.387, 4.636, 8.214], [-2.211, 9.294, 8.181], [2.286, 9.297, 8.167], [-4.553, 9.373, 9.716], [-0.054, 4.468, 9.814], [-4.659, 13.836, 9.752], [-4.67, 4.569, 9.91], [0.065, 9.412, 9.927], [0.005, 6.903, 11.312], [-4.984, 7.074, 11.328], [-0.159, 2.164, 11.44], [-4.543, 11.608, 11.447], [-4.721, 2.372, 11.735], [-2.503, 7.133, 12.428], [2.445, 6.23, 12.76], [-7.391, 6.974, 13.245], [-2.297, 1.795, 13.218], [-2.576, 12.389, 13.265], [-3.367, 4.604, 13.598], [-5.074, 8.51, 13.776], [-0.164, 6.67, 14.104], [0.173, 0.381, 14.603], [-0.183, 11.612, 14.732], [1.847, 4.773, 15.119], [-5.898, 5.219, 14.82], [2.092, 8.453, 14.559], [-0.866, 3.954, 14.779], [-2.785, 9.752, 14.746], [-2.872, 6.937, 15.258], [-5.219, 11.18, 15.407], [-0.326, 8.926, 15.988], [-7.523, 6.892, 16.413], [-2.793, 12.484, 16.176], [-2.481, 1.524, 16.158], [-5.04, 8.518, 16.664], [-3.054, 4.352, 16.536], [-0.517, 6.058, 16.845], [-4.877, 2.23, 17.704], [-0.293, 0.108, 17.588], [-2.951, 6.869, 18.227], [1.923, 4.697, 18.115], [-0.701, 3.169, 17.717], [-5.517, 5.299, 17.717], [1.916, 7.644, 17.342], [-2.72, 9.93, 17.572], [-3.159, 4.058, 19.334], [-7.766, 6.42, 19.269], [-0.498, 8.597, 18.922], [-5.095, 11.138, 18.714], [-2.736, 1.076, 19.186], [-7.328, 3.435, 19.078], [-0.689, 5.702, 19.691], [-5.263, 8.298, 19.793], [-0.86, 2.789, 20.682], [-5.583, 5.351, 20.787], [1.574, 7.538, 20.597], [-2.897, 10.075, 20.462], [-5.016, 2.134, 20.906], [-0.478, -0.255, 20.661], [-3.052, 6.882, 21.104], [1.62, 4.511, 21.181]]}}], "notes_on_the_results": {"notes": ["in cell 1 the two interfaces together are rich in the semiconductor's anions, as the search could choose among a face's endings and add atoms; a real contact with fewer to draw on could have another barrier", "the search could add or remove atoms at the chemical potentials given, as if from a reservoir, and the interface energy includes what that gained; had the two crystals been their only source, with pure elements left over, the same cells would give 0.67 J/m², or less if those elements reacted in turn", "the calculated gap is 0.2 to 0.4 eV narrower than the measured one"]}, "run_times": ["structure search with the learned potential PET-MAD (149 atoms): 702 s on 16 vCPUs (AMD EPYC).", "r²SCAN relaxation in our DFT code (149 atoms): 500 s on 16 vCPUs (AMD EPYC).", "r²SCAN single point in our DFT code (149 atoms): 1,055 s on 60 vCPUs (AMD EPYC)."]}